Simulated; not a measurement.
{"formula": "FeP4", "space_group": "C2/c", "property": "phonon spectrum", "method": {"name": "harmonic phonons by finite displacements in r²SCAN", "program": "The DFT code for the forces and phonopy 4.13 for the interpolation, with our own scripts for the force constants and sums", "known_error": "In our tests of r²SCAN on insulators without moments, the highest optical frequency at Γ, without any longitudinal shift, was typically 1.3% from the measured one (91 crystals) and the entropy at 298 K 1.2% (62), with nine in ten within about 6 and 4%, but one soft polar mode was 30% too low."}, "notes": ["The force constants are from frozen waves at 6 distinct wavevectors, on a superlattice that is at least 10 Å across.", "The LO–TO splitting is from Born charges and ε∞ found by perturbation theory with r²SCAN.", "The optical frequencies at Γ are without the shift of the longitudinal modes.", "The sums over the modes are given whether or not the crystal survives to each temperature, and leave out anharmonicity and thermal expansion.", "An instability between the calculated wavevectors could be missed, as could a weak one to a uniform strain.", "The Debye temperature is that of a Debye spectrum with the same mean frequency, and can lie far from the usual one, which rests on the sound waves.", "The dispersion's lines are in the reciprocal axes of the conventional cell, and run from Γ up to the wave that doubles the primitive cell. A point with * is interpolated, which is least sure for the lowest branches, and can make a real mode imaginary. At ζ = 0 the longitudinal modes have their shift for that direction.", "Wavevectors q are in the reciprocal axes of the conventional cell. After ≡ comes the shortest equivalent one.", "The remaining notes are on the crystal's structure and ground state.", "The gap in r²SCAN is typically 20 to 30% too narrow, by our tests."], "structure": {"cell": {"a": 5.044, "b": 10.38, "c": 11.067, "beta": 91.23}, "sites": [["Fe", "4c", 0.25, 0.25, 0], ["Fe", "4e", 0, 0.576, 0.25], ["P", "8f", 0.0395, 0.407, 0.5498], ["P", "8f", 0.0605, 0.1032, 0.5241], ["P", "8f", 0.2009, 0.0721, 0.7161], ["P", "8f", 0.201, 0.2326, 0.2075]], "relaxed_in": "r²SCAN", "starting_structure": "a measured one from the Crystallography Open Database"}, "values": {"has_imaginary_modes": false, "highest_frequency_cm-1": 542, "optical_frequencies_at_gamma_cm-1": [129, 130, 130, 132, 173, 189, 225, 225, 236, 238, 245, 246, 263, 284, 288, 291, 300, 304, 307, 314, 320, 322, 330, 331, 335, 342, 344, 350, 350, 351, 354, 364, 374, 397, 404, 406, 408, 414, 425, 428, 429, 431, 432, 434, 438, 439, 443, 445, 451, 464, 474, 475, 485, 502, 505, 533, 533], "highest_longitudinal_frequency_at_gamma_cm-1": 534, "frequencies_at_zone_boundary_cm-1": {"q = (0, 0, 1/2)": [69, 69, 76, 76, 129, 129, 160, 160, 177, 177, 238, 238, 247, 247, 271, 271, 281, 281, 286, 286, 305, 305, 323, 323, 331, 331, 335, 335, 340, 340, 352, 352, 353, 353, 369, 369, 403, 403, 408, 408, 420, 420, 427, 427, 433, 433, 436, 436, 437, 437, 449, 449, 471, 471, 481, 481, 502, 502, 534, 534], "q = (1, 0, 0) ≡ (0, 1, 0)": [136, 150, 170, 179, 198, 199, 200, 202, 207, 217, 221, 222, 240, 242, 242, 254, 263, 280, 284, 288, 294, 297, 298, 306, 306, 311, 315, 321, 323, 326, 333, 335, 356, 374, 375, 377, 382, 388, 401, 406, 414, 416, 420, 430, 434, 436, 436, 442, 444, 449, 455, 456, 467, 482, 488, 492, 493, 495, 527, 532], "q = (1/2, 1/2, 1/2)": [157, 171, 180, 184, 189, 195, 196, 201, 210, 223, 235, 238, 244, 246, 255, 263, 269, 270, 273, 275, 279, 283, 297, 299, 313, 326, 331, 336, 336, 349, 350, 353, 354, 362, 364, 377, 379, 389, 399, 403, 408, 410, 423, 423, 426, 426, 430, 443, 445, 449, 450, 455, 471, 475, 495, 495, 502, 509, 530, 538], "q = (1, 0, 1/2) ≡ (0, 1, 1/2)": [162, 162, 170, 170, 176, 176, 192, 192, 225, 225, 241, 241, 243, 243, 252, 252, 266, 266, 270, 270, 296, 296, 300, 300, 307, 307, 319, 319, 327, 327, 343, 343, 358, 358, 375, 375, 389, 389, 406, 406, 411, 411, 425, 425, 432, 432, 441, 441, 443, 443, 459, 459, 474, 474, 492, 492, 493, 493, 530, 530], "q = (1/2, 1/2, 0)": [164, 166, 177, 178, 201, 204, 205, 208, 216, 226, 232, 233, 240, 242, 250, 253, 256, 263, 272, 272, 285, 288, 301, 303, 310, 324, 334, 340, 344, 346, 348, 352, 357, 360, 366, 370, 379, 389, 404, 406, 407, 412, 419, 424, 426, 429, 433, 440, 441, 448, 452, 458, 463, 476, 496, 499, 499, 514, 524, 538]}, "dispersion_cm-1": {"(ζ, 0, 0)": {"ζ = 0": [0, 0, 0, 129, 130, 130, 132, 173, 189, 225, 225, 236, 238, 245, 246, 263, 284, 289, 291, 300, 304, 307, 315, 320, 322, 330, 331, 335, 342, 344, 350, 351, 353, 354, 374, 385, 402, 404, 406, 408, 414, 425, 428, 429, 431, 432, 434, 438, 443, 443, 445, 451, 464, 474, 475, 485, 502, 505, 533, 533], "ζ = 1/2*": [159, 171, 177, 185, 199, 203, 208, 209, 215, 216, 221, 232, 244, 248, 249, 254, 258, 268, 273, 274, 281, 282, 301, 304, 319, 320, 337, 340, 342, 343, 350, 351, 358, 362, 362, 366, 379, 394, 401, 404, 410, 411, 421, 423, 428, 431, 432, 443, 446, 447, 448, 459, 462, 475, 496, 498, 500, 513, 523, 538], "ζ = 1": [136, 150, 170, 179, 198, 199, 200, 202, 207, 217, 221, 222, 240, 242, 242, 254, 263, 280, 284, 288, 294, 297, 298, 306, 306, 311, 315, 321, 323, 326, 333, 335, 356, 374, 375, 377, 382, 388, 401, 406, 414, 416, 420, 430, 434, 436, 436, 442, 444, 449, 455, 456, 467, 482, 488, 492, 493, 495, 527, 532]}, "(0, ζ, 0)": {"ζ = 0": [0, 0, 0, 129, 130, 130, 132, 173, 189, 225, 225, 236, 238, 245, 248, 263, 284, 288, 291, 300, 304, 307, 314, 320, 323, 330, 332, 335, 342, 344, 350, 350, 352, 354, 364, 397, 401, 406, 408, 408, 414, 425, 428, 431, 431, 432, 434, 439, 442, 444, 445, 451, 464, 474, 475, 487, 502, 505, 533, 534], "ζ = 1/2*": [74, 98, 133, 159, 160, 173, 173, 185, 206, 225, 225, 229, 237, 241, 250, 255, 258, 270, 282, 284, 291, 299, 303, 318, 319, 325, 330, 330, 338, 341, 344, 352, 355, 368, 372, 384, 393, 400, 406, 407, 413, 416, 425, 427, 428, 437, 438, 440, 443, 443, 450, 454, 470, 473, 479, 490, 499, 500, 530, 534], "ζ = 1": [136, 150, 170, 179, 198, 199, 200, 202, 207, 217, 221, 222, 240, 242, 242, 254, 263, 280, 284, 288, 294, 297, 298, 306, 306, 311, 315, 321, 323, 326, 333, 335, 356, 374, 375, 377, 382, 388, 401, 406, 414, 416, 420, 430, 434, 436, 436, 442, 444, 449, 455, 456, 467, 482, 488, 492, 493, 495, 527, 532]}, "(0, 0, ζ)": {"ζ = 0": [0, 0, 0, 129, 130, 130, 132, 173, 189, 225, 225, 236, 238, 246, 248, 263, 284, 291, 292, 300, 304, 307, 319, 320, 322, 330, 331, 335, 342, 344, 350, 351, 352, 354, 365, 374, 404, 405, 406, 408, 414, 425, 428, 429, 431, 432, 434, 438, 440, 443, 445, 451, 464, 474, 475, 485, 502, 505, 533, 533], "ζ = 1/4*": [36, 39, 67, 102, 105, 149, 152, 173, 184, 187, 232, 238, 247, 247, 263, 264, 279, 285, 291, 295, 304, 306, 321, 322, 327, 330, 331, 335, 338, 348, 351, 351, 351, 354, 366, 373, 404, 404, 407, 408, 416, 423, 428, 428, 431, 432, 435, 437, 439, 440, 447, 450, 466, 474, 476, 484, 502, 503, 534, 534], "ζ = 1/2": [69, 69, 76, 76, 129, 129, 160, 160, 177, 177, 238, 238, 247, 247, 271, 271, 281, 281, 286, 286, 305, 305, 323, 323, 331, 331, 335, 335, 340, 340, 352, 352, 353, 353, 369, 369, 403, 403, 408, 408, 420, 420, 427, 427, 433, 433, 436, 436, 437, 437, 449, 449, 471, 471, 481, 481, 502, 502, 534, 534]}}, "density_of_states": {"bin_width_cm-1": 40, "percent_of_modes": [0, 0, 1, 3, 7, 10, 11, 9, 14, 8, 16, 11, 7, 3]}, "mean_frequency_cm-1": 340, "mean_frequency_by_element_cm-1": {"Fe": 297, "P": 351}, "debye_temperature_of_the_mean_frequency_K": 653, "widest_gap_cm-1": 0, "zero_point_energy_meV_per_atom": 63.3, "vibrational_free_energy_meV_per_atom": {"50 K": 63, "100 K": 63, "200 K": 56, "298 K": 43, "600 K": -36, "1000 K": -198}, "vibrational_entropy_J_per_K_mol_atoms": {"50 K": 0.3, "100 K": 2.4, "200 K": 9.8, "298 K": 16.9, "600 K": 32.3, "1000 K": 44.5}, "isochoric_heat_capacity_J_per_K_mol_atoms": {"50 K": 1.0, "100 K": 6.0, "200 K": 15.5, "298 K": 19.8, "600 K": 23.5, "1000 K": 24.4}, "isochoric_specific_heat_at_298_K_J_per_g_K": 0.551, "mean_on_site_force_constant_N_per_m": {"Fe": 318, "P": 247}, "rms_displacement_along_one_axis_at_298_K_Å": {"Fe": 0.051, "P": 0.059}, "rms_displacement_along_one_axis_at_0_K_Å": {"Fe": 0.034, "P": 0.042}, "rms_displacement_by_axis_at_298_K_Å": {"Fe": {"a": 0.051, "b": 0.049, "c": 0.052}, "P": {"a": 0.057, "b": 0.059, "c": 0.061}}}, "ground_state": {"method": "r²SCAN", "program": "dft", "energy_above_hull_meV_per_atom": 0, "magnetic_order": "none"}, "notes_on_the_results": {"notes": ["The zone's boundary is listed only where a wave doubles the cell. The softest mode there has 70% of its kinetic energy on P and 30% on Fe, and moves the atoms mostly along b.", "The spectrum has no gap wider than 6 cm⁻¹."]}, "run_times": {"this_property": ["r²SCAN single point (20 atoms, 96 k-points): 28 s on 4 vCPUs (Intel Xeon).", "r²SCAN single point, 144 runs: from 6 s (20 atoms, 96 k-points) to 67 s (40 atoms, 48 k-points) on 16 vCPUs, summing to 62 min.", "r²SCAN DFPT permittivity and Born charges with their ground state (20 atoms, 80 k-points, further k-points of its own for the field's response): 1.9 min on 16 vCPUs (Intel Xeon).", "phonopy, phonon spectrum and thermal properties from given force constants (20 atoms): 8 s on 4 vCPUs (AMD EPYC).", "phonopy, phonon density of states from given force constants (20 atoms): 8 s on 4 vCPUs (AMD EPYC).", "phonopy, phonon dispersion from given force constants (20 atoms): 2 s on 4 vCPUs (AMD EPYC).", "Together these used 17 vCPU-hours."]}}